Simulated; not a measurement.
{"formula": "MgCdTe2", "space_group": "Pmc2_1", "property": "vacancy", "of": {"defect": "Te vacancy", "site": ["Te", "2a", 0, 0.1639, 0.6283], "charge": 0}, "method": {"name": "r²SCAN+rVV10 supercell, relaxed in a fixed cell", "program": "dft", "known_error": "In 25 pure metals the vacancy's energy was 0.3 eV from the measured one on average and up to 1.1 eV off, and five vacancies other than O's in compounds with a gap were 0.2 to 1.1 eV too low; no alloy or metallic compound was checked, and of magnetic compounds only two oxides, whose O vacancies were 0.3 and 0.9 eV too high."}, "notes": ["It is in a supercell of 64 atoms that repeats every 14.2 Å.", "In the compound the chemical potential of Te is at most its element's, and wherever it is lower, the vacancy costs less by as much.", "Only the neutral defect was calculated, though in a crystal with a gap a charged one may cost less.", "An element's sites are numbered in the order in which the structure lists them.", "The values leave out spin–orbit coupling.", "The remaining notes are on the crystal's structure and ground state.", "The gap in r²SCAN+rVV10 is typically 20 to 30% too narrow, by our tests.", "With spin–orbit coupling a gap in r²SCAN+rVV10 is usually too narrow, so it needn't be nearer the real one than the gap without."], "values": {"formation_energy_with_its_atom_put_in_its_element_eV": 3.11, "the_same_with_no_atom_moved_eV": 4.09, "element_as": "trigonal Te (space group P3_121)", "change_of_net_moment_muB": 0.0}, "structure": {"cell": {"a": 4.588, "b": 7.908, "c": 7.498}, "sites": [["Mg", "2a", 0, 0.1665, 0], ["Cd", "2b", 0.5, 0.3332, 0.4986], ["Te", "2a", 0, 0.1639, 0.6283], ["Te", "2b", 0.5, 0.3293, 0.1211]], "relaxed_in": "r²SCAN+rVV10", "starting_structure": "a calculated one from the Alexandria database"}, "ground_state": {"method": "r²SCAN+rVV10", "program": "dft", "energy_above_hull_meV_per_atom": 4, "magnetic_order": "none"}, "notes_on_the_results": {"notes": ["Of the sites that DFT relaxed, the cheapest is Te1.", "Relaxing moves the nearest atoms: 2 Mg by between 0.26 Å inwards and 1.34 Å outwards; 2 Cd by 0.85 Å inwards. The distances that shorten by 0.4 Å or more, to under 3.6 Å, are 1 Cd–Cd from 4.59 to 2.93 Å, 1 Mg–Te from 4.71 to 3.08 Å and 2 Cd–Mg from 4.57 to 3.59 Å.", "The crystal's gap in r²SCAN+rVV10 is 2.07 eV, and the vacancy leaves no level deep in it, and no free electrons or holes. Its filled levels lie in the valence band or near it, so any electrons that it frees lie that low, which doesn't rule out a deep donor.", "A learned potential (PET-OMat) gave DFT its first guesses, and found no other low minimum by pushing the atoms around this vacancy. From the undistorted crystal, DFT reached the same energy. Also relaxed: Te2, 0.05 eV higher (its largest move is Cd's 0.93 Å and its shortest new contact is Cd–Cd at 2.89 Å)."]}, "run_times": {"this_property": ["The learned potential PET-OMat, relaxations of a supercell with a vacancy (63 atoms, 2 defect positions): 54 s on 16 vCPUs (Intel Xeon).", "r²SCAN+rVV10 relaxation in a fixed cell, 5 runs (4 k-points): from 46 s (63 atoms, 5 steps) to 2.7 min (63 atoms, 17 steps) on 16 vCPUs (AMD EPYC), summing to 7.3 min.", "r²SCAN+rVV10 single point, 12 runs (63 atoms): from 31 s (4 k-points) to 86 s (4 k-points, spin-polarised) on 16 vCPUs (AMD EPYC), summing to 12 min.", "r²SCAN+rVV10 single point, 2 runs (8 atoms): 14 s (32 k-points) and 18 s (64 k-points) on 4 vCPUs (AMD EPYC).", "Together these used 5.4 vCPU-hours.", "Its runs, timed or not, include those on the perfect crystal, but not any shared ones behind its element's energy."]}}